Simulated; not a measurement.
{"formula": "AgB4O6F", "space_group": "C2", "property": "Seebeck coefficient against doping and temperature", "of": {"carriers": "electrons"}, "method": {"name": "Boltzmann equation at a constant relaxation time, on r²SCAN's bands with spin–orbit coupling", "program": "The DFT code and BoltzTraP2 26.3.1", "known_error": "In our only tests with gaps over 1 eV in r²SCAN, on three oxides and TiCoSb, whose gaps reach 2.2 eV, it fell short of all 14 measured coefficients, typically by a third."}, "notes": ["BoltzTraP2 interpolated the bands from 97 k-points that symmetry leaves distinct, and misses further points near the edges by about 1 meV.", "Each mass is that of one parabolic band with as many electrons and the same conductivity or Seebeck coefficient.", "The values without an axis are for grains of all orientations side by side. In so low a symmetry the axes are the conductivity's principal ones, which are found anew at each doping and temperature.", "While one sign of carrier conducts, the coefficient depends on how the relaxation time changes with energy, and not on its length. The second set of values has scattering in proportion to the density of states, which in doped crystals missed measurements by more, nearly always falling short, and sometimes had the wrong sign.", "The highest power factor is sought among the dopings of 10¹⁷ to 10²¹ per cm³ that give the coefficient the carriers' own sign, and leave the Fermi level within 0.5 eV of the gap.", "Doping only moves the Fermi level in the static crystal's bands, which is crude at 10²¹ per cm³. Phonon drag and polarons are left out, and whether the crystal can be so doped or so heated isn't calculated.", "The remaining notes are on the crystal's structure and ground state.", "r²SCAN puts Cu's and Ag's filled d levels too high, so such a compound's gap is typically 0.8 to 1.5 eV too narrow, and can close."], "structure": {"cell": {"a": 11.402, "b": 6.558, "c": 7.847, "beta": 109.31}, "sites": [["Ag", "4c", 0.1473, 0, 0.2229], ["B", "4c", 0.0604, 0.3124, 0.8246], ["B", "4c", 0.0968, 0.6654, 0.7868], ["B", "4c", 0.12, 0.5416, 0.2919], ["B", "4c", 0.1935, 0.0142, 0.8103], ["O", "4c", 0.0259, 0.7049, 0.2621], ["O", "4c", 0.0622, 0.3484, 0.2103], ["O", "4c", 0.0995, 0.1132, 0.8526], ["O", "4c", 0.1419, 0.468, 0.8283], ["O", "4c", 0.1873, 0.8058, 0.7982], ["O", "4c", 0.2127, 0.617, 0.2182], ["F", "4c", 0.1742, 0.5094, 0.4796]], "relaxed_in": "r²SCAN", "starting_structure": "a guess, made by putting other elements into another crystal's structure, and relaxing or resizing it with learned potentials"}, "values": {"net_doping_per_cm3": [1e+18, 1e+19, 1e+20, 1e+21], "seebeck_coefficient_microvolt_per_K": {"300 K": [-446, -252, -91, -22], "600 K": [-536, -340, -157, -42], "900 K": [-590, -392, -203, -59]}, "seebeck_coefficient_with_scattering_by_density_of_states_microvolt_per_K": {"300 K": [-396, -207, -61, -8], "600 K": [-486, -291, -115, -14], "900 K": [-538, -341, -155, -21]}, "seebeck_coefficient_by_axis_microvolt_per_K": {"best conducting": {"300 K": [-445, -252, -91, -22], "600 K": [-535, -341, -158, -40], "900 K": [-591, -394, -205, -55]}, "second": {"300 K": [-447, -253, -91, -21], "600 K": [-537, -339, -156, -42], "900 K": [-588, -391, -201, -60]}, "third": {"300 K": [-446, -252, -91, -22], "600 K": [-536, -340, -157, -43], "900 K": [-590, -392, -203, -62]}}, "conductivity_over_relaxation_time_1e18_per_ohm_m_s": {"300 K": [0.04, 0.4, 3.9, 32], "600 K": [0.039, 0.39, 3.8, 31], "900 K": [0.037, 0.37, 3.6, 30]}, "conductivity_over_relaxation_time_by_axis_1e18_per_ohm_m_s": {"best conducting": {"300 K": [0.042, 0.42, 4.0, 35], "600 K": [0.04, 0.4, 3.9, 34], "900 K": [0.039, 0.39, 3.8, 32]}, "second": {"300 K": [0.042, 0.41, 4.0, 32], "600 K": [0.04, 0.4, 3.9, 31], "900 K": [0.039, 0.38, 3.8, 30]}, "third": {"300 K": [0.036, 0.36, 3.5, 28], "600 K": [0.035, 0.35, 3.4, 28], "900 K": [0.034, 0.34, 3.3, 27]}}, "fermi_level_above_the_conduction_band_bottom_eV": {"300 K": [-0.07, 0.0, 0.11, 0.47], "600 K": [-0.19, -0.07, 0.08, 0.46], "900 K": [-0.34, -0.16, 0.05, 0.45]}, "conductivity_mass_in_electron_masses": {"300 K": [0.7, 0.71, 0.73, 0.89], "600 K": [0.73, 0.73, 0.75, 0.91], "900 K": [0.76, 0.76, 0.78, 0.95]}, "seebeck_mass_in_electron_masses": {"300 K": [0.69, 0.69, 0.7, 0.72], "600 K": [0.7, 0.7, 0.7, 0.7], "900 K": [0.7, 0.7, 0.71, 0.67]}, "highest_power_factor_over_relaxation_time_1e10_W_per_m_K2_s": {"300 K": 3.4, "600 K": 9.4, "900 K": 16}, "doping_at_that_power_factor_per_cm3": {"300 K": 5e+19, "600 K": 1e+20, "900 K": 2e+20}, "seebeck_coefficient_at_that_power_factor_microvolt_per_K": {"300 K": -129, "600 K": -136, "900 K": -142}, "gap_of_these_bands_eV": 3.9}, "ground_state": {"method": "r²SCAN", "program": "dft", "energy_above_hull_meV_per_atom": 1, "magnetic_order": "none"}, "notes_on_the_results": {"notes": ["The bands have a gap of 3.90 eV, against a gap of 4.01 eV without spin–orbit coupling.", "Within 0.3 eV of their bottom, the conduction bands have minima at Γ (one valley)."]}, "run_times": {"this_property": ["r²SCAN+SOC single point with band energies, 3 runs (24 atoms, 30 k-points): from 19 s (bands at 5 k-points) to 45 s (bands at 76 k-points) on 16 vCPUs (AMD EPYC), summing to 98 s.", "BoltzTraP2, band interpolation and Boltzmann transport (24 atoms, 22 bands, 97 irreducible k-points): 8 s on 4 vCPUs (Intel Xeon).", "BoltzTraP2, band interpolation and search for valleys (24 atoms, 22 bands, 97 irreducible k-points): 2 s on 4 vCPUs (Intel Xeon).", "Together these used 27 vCPU-minutes."]}}